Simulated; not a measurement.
{"what": "The least recoil energy that knocks HfCl₃ off a surface, as in sputtering and in the ion step of plasma atomic layer etching", "surface": "bare amorphous HfO₂, then modified (O replaced by 2 Cl: 9 in the cell, or 7.5 per nm²)", "kick": "It's given to the group HfCl₃, led by its Hf, along the outward normal. All its atoms get the same velocity, whereas a real collision usually hits one. Of a recoil of the Hf alone, only 63% would be the motion of the group as a whole, so its threshold could be quite different.", "series": "Other records change the material, its ending, the modifier, its coverage, the kicked atoms or the angle.", "method": "Born–Oppenheimer molecular dynamics in plane-wave PAW DFT, with r²SCAN in VASP, a cutoff of 400 eV and no dipole correction. It has Γ alone, Gaussian smearing of 0.08 eV, whose free energy it follows, and the PAW files Cl, H, Hf_pv and O.", "search": "The kicked atoms are given one common velocity, and the rest start still, at 0 K. Velocity Verlet moves them on VASP's forces, with no thermostat and a time step that keeps each move under about 0.1 Å. As bonds stretch, the electrons are solved again from spin-polarised starts, and a lower state is taken. A trial near the threshold then goes back to about where that state became the lower. The energy that it still gains is added to the outward motion of the kicked atoms and their ligands. A trial ends once the leading atom has turned back, or has come clear, with whatever it carries, by 2.5 Å more than the covalent radii's sum and at least 4 Å, or by 0.8 Å less once it's over the whole slab and pulled by under 0.2 eV/Å. One that does neither in 1.6 ps or 700 steps, or that nears the slab's next image, counts as not leaving. One that is clear counts as leaving if it has energy to spare. That is its kinetic energy along the normal, less the binding that remains and the numerical drift of the total energy, of which a hot molecule, or one with atoms that weren't kicked, is charged only its rise's share. The binding comes from the slab and the fragment calculated apart, each neutral and as it stands. Kicks are tried until one that takes it off and one that doesn't lie within 6%. That assumes that a stronger kick never does less, which can fail where the atom runs into others or can take them with it. Where that seemed likely, a weaker kick was tried too.", "limits": "This is one site and one direction, and counts only the first flight. What leaves is taken to be neutral, and the electrons stay in their lowest state that was found. Their total spin is free to change, which a real flight may be too quick for, and would then cost more. There are no vibrations, which would spread the threshold, and no spin–orbit coupling, which would lower it for a heavy open-shell atom. It isn't the ion energy at which sputtering begins, since an ion passes on only part of its energy, and that has to be turned outwards.", "check_against_measurements": "Three thresholds in r²SCAN were checked against electron-beam damage. A threshold's largest part is the energy to free an atom, which was checked by 24 elements' cohesive energies, without zero-point or spin–orbit terms. In r²SCAN those are a mean of 0.36 eV (6%) off, and the differences between elements 0.51 eV (25%), of which 94% have the right sign. The three thresholds meet the marks that were set beforehand, and those differences miss theirs, of 20%. Neither check has a surface of this sort, so it's unchecked.", "slab": "Hf₂₈Cl₁₈H₆O₅₀, over 119 Å². The slab was cut from a glass that the learned potential PET-MAD-S 1.6 quenched from the melt, and that r²SCAN+rVV10 relaxed to zero stress. Its lower part is held, and carries three split water molecules. That potential placed the water, and annealed the slab, and r²SCAN+rVV10 then chose among several forms. Of the surface before its modification: This is one patch of 1.2 nm² of one glass, whose sites differ from each other and from other patches'. The modified layer is the lowest, in r²SCAN+rVV10 in our DFT code, of those that learned potentials proposed after 17,374 trial structures. A plasma leaves a layer that is less ordered, and often thicker. Its lattice is r²SCAN+rVV10's, from our DFT code. Its free atoms were relaxed in r²SCAN in VASP, to a largest force of 0.04 eV/Å.", "threshold_in_r²SCAN": {"eV": 4.38, "between_eV": [4.306, 4.456], "found": "as the middle of those two kicks, to within 1.7%", "the_Hf_leaves_just_above_it_as": "HfCl₄"}, "doubts": ["Some of these results are doubtful; see the notes after them."], "the_kicked_atoms": {"about": "In r²SCAN, before the kick. Bonds are judged by distance, up to 1.25 times the covalent radii's sum, but none is counted between a compound's cations, and only one for an H on a non-metal. Bader's charges scatter by about 0.1 e between like atoms.", "kicked_mass_Da": 284.8, "depth_of_the_Hf_under_the_highest_atom_Å": 1.39, "bonds_to_the_rest_Å": {"Hf–Cl": [2.61, 2.62, 2.66]}, "bonds_within_the_group_Å": {"Hf–Cl": [2.32, 2.32, 2.34]}, "in_the_way": "Going straight, a kicked Hf would pass 2.32 Å from Cl 94. They're 2.66 Å apart at rest, and their covalent radii sum to 2.77. That atom is carried off too.", "Bader_charges_e": {"the_kicked_Hf": 2.36, "the_whole_group": 0.59, "mean_of_the_atoms_that_hold_it": {"Cl": -0.66}}, "the_slab's_gap_on_these_k_points_eV": 3.47}, "frozen_removal_energy": {"about": "The energy to take the kicked atoms far away with every atom frozen, theirs and the slab's, as single points on the r²SCAN structure. The slab and the free atoms are each neutral, and each the lowest that a few starting spins led to. The other methods start from r²SCAN's electronic states, and only rVV10 has long-range dispersion. Nothing relaxes, so it's more than a desorption energy.", "eV": {"r²SCAN": 6.43, "r²SCAN+rVV10": 6.8, "PBEsol": 6.31, "RPBE": 5.25, "HSE06": 6.39}, "the_methods": "agree that it costs energy", "spread_eV": 1.55, "spread_%_of_r²SCAN's": 24.1, "moments_in_r²SCAN_μB": {"free HfCl₃": 1, "the slab that is left": 1.0}}, "trials_in_r²SCAN": [{"kick_eV": 3.349, "outcome": "Hf₂Cl₉ comes clear, but would fall back", "after_fs": 860, "steps_calculated": 288, "highest_rise_of_the_group's_centre_Å": 5.35, "kinetic_energy_along_the_normal_eV": 0.26, "binding_that_remains_eV": 2.68, "spare_eV": -2.43, "drift_of_the_total_energy_%_of_the_kick": 1.9}, {"kick_eV": 4.021, "outcome": "Hf₂Cl₉ comes clear, but would fall back", "after_fs": 704, "steps_calculated": 236, "highest_rise_of_the_group's_centre_Å": 5.25, "kinetic_energy_along_the_normal_eV": 0.51, "binding_that_remains_eV": 2.87, "spare_eV": -2.39, "drift_of_the_total_energy_%_of_the_kick": 2.6}, {"kick_eV": 4.306, "outcome": "Hf₂Cl₉ comes clear, but would fall back", "after_fs": 725, "steps_calculated": 243, "highest_rise_of_the_group's_centre_Å": 5.46, "kinetic_energy_along_the_normal_eV": 0.45, "binding_that_remains_eV": 2.75, "spare_eV": -2.32, "drift_of_the_total_energy_%_of_the_kick": 1.7}, {"kick_eV": 4.456, "outcome": "HfCl₄ leaves", "after_fs": 611, "steps_calculated": 205, "highest_rise_of_the_group's_centre_Å": 6.39, "kinetic_energy_along_the_normal_eV": 0.93, "binding_that_remains_eV": 0.1, "spare_eV": 0.82, "drift_of_the_total_energy_%_of_the_kick": 0.8}, {"kick_eV": 4.612, "outcome": "HfCl₄ leaves", "after_fs": 539, "steps_calculated": 181, "highest_rise_of_the_group's_centre_Å": 6.21, "kinetic_energy_along_the_normal_eV": 1.3, "binding_that_remains_eV": 0.09, "spare_eV": 1.19, "drift_of_the_total_energy_%_of_the_kick": 0.6}, {"kick_eV": 5.29, "outcome": "HfCl₄ leaves", "after_fs": 431, "steps_calculated": 145, "highest_rise_of_the_group's_centre_Å": 6.15, "kinetic_energy_along_the_normal_eV": 2.36, "binding_that_remains_eV": 0.09, "spare_eV": 2.25, "drift_of_the_total_energy_%_of_the_kick": 0.8}, {"kick_eV": 5.581, "outcome": "HfCl₄ leaves", "after_fs": 398, "steps_calculated": 134, "highest_rise_of_the_group's_centre_Å": 6.05, "kinetic_energy_along_the_normal_eV": 2.81, "binding_that_remains_eV": 0.06, "spare_eV": 2.73, "drift_of_the_total_energy_%_of_the_kick": 0.8}, {"kick_eV": 9.302, "outcome": "HfCl₄ leaves", "after_fs": 224, "steps_calculated": 76, "highest_rise_of_the_group's_centre_Å": 5.0, "kinetic_energy_along_the_normal_eV": 6.84, "binding_that_remains_eV": 0.04, "spare_eV": 6.78, "drift_of_the_total_energy_%_of_the_kick": 0.3}], "the_slowest_flight_that_left": {"about": "In r²SCAN, after the kick of 4.456 eV. The rise, the kinetic energy and the pull are along the normal, for the centre of mass of the kicked atoms with any ligands that hung on them, less any that have broken away. Their moment is that within the PAW spheres, which hold only part of it.", "columns": ["fs", "rise_Å", "kinetic_energy_eV", "the_cell's_potential_energy_eV", "pull_back_eV_per_Å", "moment_μB"], "rows": [[32.04, 0.55, 4.04, 0.34, 1.27, 0.0], [62.04, 1.02, 3.45, 0.66, 1.12, 0.0], [95.04, 1.51, 2.95, 0.99, 0.98, 0.0], [134.04, 2.04, 2.43, 1.25, 0.93, 0.0], [173.04, 2.51, 2.06, 1.42, 0.72, 0.0], [218.04, 3.02, 1.68, 1.51, 0.7, 0.0], [266.04, 3.51, 1.49, 1.58, 0.16, 0.0], [317.03, 4.0, 1.18, 1.8, 0.9, 0.0], [377.03, 4.52, 1.16, 1.8, 0.0, 0.0], [437.03, 5.02, 0.9, 1.98, -0.47, 0.0], [497.03, 5.51, 0.91, 2.21, 0.99, 0.0], [560.03, 6.01, 1.02, 2.3, 0.57, 0.0]], "hardest_pull_eV_per_Å": 1.31, "at_a_rise_of_Å": 0.69, "as_HfCl₄_comes_clear": {"angle_from_the_normal_deg": 37, "kinetic_energy_of_its_sideways_motion_eV": 0.54, "kinetic_energy_of_its_rotation_and_vibration_eV": 0.08, "kinetic_energy_of_the_slab_eV": 0.61, "largest_move_of_an_atom_of_the_slab_Å": 4.55}}, "tests_of_the_method": {"The frozen removal energy in r²SCAN on a shifted 2×2 mesh": {"eV": 6.44, "difference_eV": 0.01, "difference_%": 0.2}}, "structure": {"about": "In Å, with atoms counted from 0.", "cell": [[11.045, 0.0, 0.0], [-0.301, 10.819, 0.0], [0.0, 0.0, 29.7]], "symbols": ["O", "O", "O", "Hf", "Hf", "O", "O", "O", "Hf", "O", "Hf", "Hf", "O", "O", "O", "O", "O", "Hf", "O", "Hf", "Hf", "O", "O", "O", "O", "O", "O", "Hf", "O", "O", "Hf", "O", "Hf", "Hf", "O", "Hf", "O", "O", "O", "Hf", "O", "H", "H", "O", "H", "H", "O", "H", "H", "O", "Hf", "O", "O", "O", "O", "O", "Hf", "Hf", "O", "O", "Hf", "O", "O", "Hf", "O", "O", "O", "Hf", "O", "Hf", "Hf", "O", "O", "Hf", "Hf", "Hf", "O", "O", "Hf", "O", "O", "O", "Cl", "Cl", "Cl", "Cl", "Cl", "Cl", "Cl", "Cl", "Cl", "Cl", "Hf", "Hf", "Cl", "Cl", "Cl", "Cl", "Cl", "Cl", "Cl", "Cl"], "positions": [[4.261, 1.958, 4.916], [9.528, 8.735, 4.066], [10.165, 4.413, 4.75], [1.026, 4.792, 4.981], [-0.088, 9.996, 4.558], [4.146, 7.474, 2.655], [6.901, 8.256, 4.61], [1.971, 3.436, 3.627], [3.057, 7.979, 4.209], [5.046, 4.194, 6.951], [2.333, 1.742, 4.914], [5.618, 2.347, 6.356], [9.872, 0.572, 5.287], [7.57, 2.533, 5.751], [1.544, 9.102, 3.87], [0.983, 5.385, 6.872], [2.018, 6.307, 4.3], [8.725, 8.243, 5.782], [9.403, 6.454, 6.39], [8.717, 4.309, 6.109], [5.617, 9.168, 6.042], [10.53, 9.066, 6.431], [4.279, 2.08, 8.061], [5.564, 0.263, 6.567], [1.72, 0.124, 5.932], [3.958, 7.954, 6.117], [6.887, 7.56, 6.973], [8.797, 1.012, 6.78], [7.66, 9.826, 6.836], [9.74, 2.813, 7.216], [-0.152, 6.857, 7.828], [7.726, 4.499, 7.956], [0.732, 10.249, 7.7], [0.517, 3.438, 7.92], [1.548, 3.061, 6.13], [6.206, 5.764, 7.69], [1.466, 8.172, 7.661], [6.846, 1.814, 8.203], [5.192, 9.052, 8.168], [3.387, 7.977, 8.179], [6.962, 5.309, 5.578], [6.879, 6.044, 4.958], [6.892, 8.544, 3.691], [1.034, 0.885, 3.479], [0.503, 1.544, 3.021], [2.618, 3.776, 3.006], [4.565, 9.685, 4.312], [4.377, 10.627, 4.22], [3.936, 6.808, 2.0], [4.171, 6.137, 8.343], [4.079, 3.969, 8.808], [9.339, 8.095, 8.641], [10.065, 0.191, 8.189], [10.329, 4.999, 8.658], [5.887, 4.533, 9.641], [2.79, 10.127, 8.696], [5.119, 0.297, 8.668], [7.379, 8.785, 8.777], [1.041, 1.505, 8.393], [3.89, 3.073, 10.695], [7.466, 3.137, 9.517], [0.029, 3.153, 10.25], [0.201, 6.916, 9.871], [4.834, 1.838, 12.018], [6.804, 6.957, 9.471], [0.375, 9.941, 9.84], [6.469, 10.441, 9.659], [10.791, 1.086, 9.945], [8.423, 4.457, 10.708], [10.309, 5.177, 10.655], [2.266, 10.263, 10.824], [2.122, 4.031, 9.165], [6.489, 1.97, 10.925], [10.098, 8.378, 10.633], [7.517, 11.176, 11.205], [-1.143, 4.196, 15.643], [1.637, 1.219, 11.035], [8.391, 9.421, 10.589], [1.948, 3.199, 11.1], [9.076, 6.74, 11.318], [4.323, 0.489, 10.589], [8.537, 12.467, 10.067], [9.756, 11.306, 12.384], [2.94, 2.879, 13.415], [6.29, 7.674, 12.568], [6.336, 11.31, 13.381], [3.525, -0.209, 13.138], [1.462, 5.43, 11.994], [0.829, 3.107, 16.196], [-2.082, 9.103, 14.808], [3.395, 7.959, 10.688], [-2.616, 2.431, 15.977], [7.112, 5.967, 11.164], [-1.866, 7.542, 16.534], [-1.502, 5.256, 17.844], [0.115, 6.396, 15.255], [7.981, 5.771, 15.043], [5.918, 4.279, 12.73], [10.043, 3.811, 13.146], [0.738, 8.753, 12.447], [-0.362, 8.623, 17.926], [-3.847, 7.911, 17.678]], "held_atoms": [0, 1, 2, 3, 4, 5, 6, 7, 8, 9, 10, 11, 12, 13, 14, 15, 16, 17, 18, 19, 20, 21, 22, 23, 24, 25, 26, 27, 28, 29, 30, 31, 32, 33, 34, 35, 36, 37, 38, 39, 40, 41, 42, 43, 44, 45, 46, 47, 48], "kicked_atoms": [93, 89, 100, 101], "direction_of_the_kick": [0, 0, 1], "moves_of_over_0.2_Å_by_the_end_of_the_trial_at_4.456_eV": {"Hf 75": [-0.99, 2.11, 1.2], "Cl 84": [-0.15, 0.34, -0.32], "Cl 87": [-0.8, -0.46, 0.51], "Cl 88": [-1.18, 1.9, -0.49], "Cl 89": [0.57, -1.79, 7.87], "Cl 90": [-0.2, -0.04, -0.01], "Cl 91": [-0.69, 1.75, 0.95], "Hf 93": [0.7, -2.5, 6.22], "Cl 94": [0.61, -0.95, 2.83], "Cl 95": [-0.43, 1.2, 2.41], "Cl 96": [-0.48, 1.44, 3.47], "Cl 97": [-0.04, 0.27, 0.02], "Cl 98": [-1.97, 3.67, 1.85], "Cl 100": [1.0, -4.0, 6.23], "Cl 101": [0.8, -3.88, 5.96]}}, "notes_on_the_results": {"doubts": ["At 4.306 eV, Hf₂Cl₉ came clear with no moment, though it has an odd number of electrons when neutral. So it's probably an ion there, and the binding that remains, 2.75 eV (64% of the kick), includes the cost of making it neutral. As an ion, it may leave after a weaker kick."]}, "run_times": ["r²SCAN relaxation in VASP (102 atoms): 785 s on 32 vCPUs (AMD EPYC).", "single point in VASP (r²SCAN), 12 runs (91 to 102 atoms): 123 to 1,185 s each on 32 vCPUs (AMD EPYC, Intel Xeon).", "single points of a free atom or molecule in VASP, in several spin states (r²SCAN), 9 runs (4 to 11 atoms): 150 to 997 s each on 16 vCPUs (AMD EPYC, Intel Xeon).", "a leg of a r²SCAN trajectory in VASP, 18 runs (102 atoms): 214 to 4,857 s each on 32 vCPUs (AMD EPYC, Intel Xeon).", "single points in VASP (r²SCAN, r²SCAN+rVV10, PBEsol, RPBE), 2 runs (98 to 102 atoms): 344 to 541 s each on 32 vCPUs (AMD EPYC).", "single points of a free atom or molecule in VASP, in several spin states (r²SCAN, r²SCAN+rVV10, PBEsol, RPBE) (4 atoms): 193 s on 16 vCPUs (AMD EPYC).", "r²SCAN single point in VASP, with Bader's charges by critic2 (102 atoms): 167 s on 32 vCPUs (AMD EPYC).", "single points in VASP (r²SCAN, HSE06), 2 runs (98 to 102 atoms): 748 to 2,249 s each on 32 vCPUs (AMD EPYC).", "single points of a free atom or molecule in VASP, in several spin states (r²SCAN, HSE06) (4 atoms): 207 s on 16 vCPUs (AMD EPYC)."]}